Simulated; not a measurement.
{"formula": "Ta2PdSe4S2", "space_group": "C2/m", "property": "plasma frequency and Fermi velocity", "method": {"name": "r²SCAN+rVV10", "program": "The DFT code and BoltzTraP2 26.3.1", "known_error": "In our tests on 28 metals, its plasma frequencies missed the measured ones by 13% in the median and were mostly too high, most of all in the magnets Fe and FeSn, at 1.7 and 2.6 times the measured."}, "notes": ["BoltzTraP2 interpolated the bands from 826 irreducible k-points. The sums over the Fermi surface are at 300 K, without spin–orbit coupling. The plasma frequency is Drude's, unscreened. All electrons are taken to have one mean free path λ, which isn't calculated. Correlations that make electrons heavier are left out."], "caution": "The crystal's structure or ground state is in some doubt; see the notes after the results.", "values": {"plasma_frequency_eV": 1.91, "rms_fermi_velocity_1e5_m_per_s": 4.21, "resistivity_times_mean_free_path_1e-16_ohm_m2": 61.8, "lowest_plasma_frequency_eV": 0.38, "highest_plasma_frequency_eV": 3.12, "resistivity_times_mean_free_path_along_best_axis_1e-16_ohm_m2": 24.5, "resistivity_times_mean_free_path_along_worst_axis_1e-16_ohm_m2": null}, "structure": {"cell": {"a": 12.397, "b": 3.335, "c": 10.189, "beta": 114.81}, "sites": [["Pd", "2a", 0, 0, 0], ["Ta", "4i", 0.3232, 0, 0.7139], ["Se", "4i", 0.0031, 0, 0.2431], ["Se", "4i", 0.3399, 0, 0.4543], ["S", "4i", 0.2066, 0, 0.125]], "relaxed_in": "r²SCAN+rVV10", "starting_structure": "a calculated one, made by putting other elements into a structure from the Materials Project or the Crystallography Open Database and relaxing it with the learned potential PET-OMat"}, "ground_state": {"method": "r²SCAN+rVV10", "program": "dft", "energy_above_hull_meV_per_atom": 6, "magnetic_order": "none"}, "notes_on_the_results": {"notes": ["The plasma frequency is 3.12 eV along b, 1.05 at 7° from the normal to the ab plane and 0.38 at 7° from a, with a root mean square of 1.91. On their own k-mesh, these sums have 0.17 states per eV and atom at the Fermi level.", "The resistivity times λ is 24.5 × 10⁻¹⁶ Ω m² along b, 150 at 7° from the normal to the ab plane and 1000 at 7° from a, with a harmonic mean of 61.8. A product of over 999 isn't given as a value, since it is only rough, and the k-mesh's noise can make it far too low.", "The remaining notes are on the crystal's structure and ground state.", "The crystal lies 6 meV per atom above another structure of this formula, one from OQMD in space group C2/m too but with its atoms arranged differently."]}, "run_times": {"this_property": ["r²SCAN+rVV10 single point with band energies, 5 runs (9 atoms, 288 k-points): from 13 s (bands at 111 k-points) to 24 s (bands at 826 k-points) on 16 vCPUs (AMD EPYC), summing to 85 s.", "BoltzTraP2, band interpolation and Boltzmann transport, 3 runs (9 atoms, 4 bands): from 3 s (111 irreducible k-points) to 4 s (826 irreducible k-points) on 4 vCPUs (AMD EPYC), summing to 10 s.", "Together these used 23 vCPU-minutes."]}}